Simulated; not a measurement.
{"formula": "LiAg2PS4", "space_group": "I-42m", "property": "point defect", "of": {"defect": "Li vacancy"}, "method": {"name": "r²SCAN supercell at one k-point, searched from several starting structures in PBEsol, corrected for its size, and set against HSE06's band edges", "program": "VASP 6.6.1, with our DFT code for the band edges and the permittivity, and pydefect 0.10.1 for the correction"}, "notes": ["Charges from +1 to −1 were calculated, in a supercell of 48 atoms whose images lie 10.4 Å apart. There, at one mean-value k-point, away from Γ, VASP relaxed eight defect structures with PBEsol, and then, with r²SCAN, the best at each charge that the defect held. A relaxation stops, often at its first step in the second functional, once it is predicted to gain under 4 meV more in the first or 8 meV in the second, and that gain is counted. One that runs out of steps may have up to 50 meV left. The size correction (after Kumagai and Oba) uses a static permittivity of 8.2 to 8.6 by axis.", "The remaining notes are on the crystal's structure and ground state.", "r²SCAN puts Cu's and Ag's filled d levels too high, so such a compound's gap is typically 0.6 to 1.1 eV too narrow, and can close."], "caution": "Some of these results are doubtful; see the notes after them.", "values": {"stable_charges": null, "transition_levels": null, "formation_energy_with_fermi_level_at_valence_band_top_eV": null, "formation_energy_with_fermi_level_in_mid_gap_eV": null}, "structure": {"cell": {"a": 5.605, "c": 10.832}, "sites": [["Li", "2a", 0, 0, 0], ["Ag", "4d", 0, 0.5, 0.25], ["P", "2b", 0, 0, 0.5], ["S", "8i", 0.2147, 0.2147, 0.393]], "relaxed_in": "r²SCAN", "starting_structure": "a calculated one from the Open Quantum Materials Database"}, "ground_state": {"method": "r²SCAN", "program": "our DFT code", "energy_above_hull_meV_per_atom": 22, "magnetic_order": "none"}, "notes_on_the_results": {"notes": ["The band edges are HSE06's, by our DFT code, 2.8 eV apart. Aligned by the mean electrostatic potential, HSE06's valence-band top lies 0.50 eV below r²SCAN's, and its conduction-band bottom 0.26 eV above r²SCAN's, whose gap is 2.01 eV with the supercell's settings. Unless it is said below, a deep level stays put while those edges move, so its depth changes by that edge's shift.", "The defect's levels aren't settled, since at a charge of +1 the whole cell rearranged. Started from the same rearrangement, the perfect supercell gains nothing that matters in PBEsol, so the rearrangement is the defect's own, and reaches too far for this cell.", "The study goes on without counting those runs of the defect, so none of the numbers below is settled. That leaves no calculated state at a charge of +1, though one there may be stable. It may lie far lower, so any formation energy below may be far too high, and any charge beyond those that were calculated is a guess. As the Fermi level rises through the gap, the defect's charge goes from 0 to −1. (0/−1) is shallow: no deeper state of its hole was found, and a hydrogen-like model with a calculated band mass of 1 free-electron masses binds it by roughly 0.2 eV.", "At a charge of −1, its 4 nearest S (at first 2.54 Å away) move about 0.05 Å inwards.", "Formation energy, not settled: −0.41 eV with the Fermi level in mid-gap (0.77 eV at the valence-band top and −1.79 eV at the conduction-band bottom), under the conditions of growth that favour the defect most, with a chemical potential, counted from the element at 0 K, of −2.58 eV for Li, in equilibrium with elemental S, solid Ag₃PS₄ from the Materials Project, solid Li₂AgPS₄ (structure by analogy) and solid Li₄P₂S₆. Under the conditions that favour it least, it costs 0.29 eV more. Where the energy is below zero, the defect would form until it had moved the Fermi level. These energies put the crystal 22 meV per atom above its competing phases of other formulas, which is within the functional's error, so it is taken as level with them, which narrows the chemical potentials' range or fixes them.", "These further numbers aren't settled. A state at a charge of +1 isn't counted, since the whole cell rearranged. If it is counted, then by r²SCAN's own states, at +1 and −1, (+1/−1) lies 0.13 eV above the valence-band top."], "on_the_method": {"known_error": "This sort of defect wasn't checked systematically, but donors' levels deeper than 0.1 eV were 0.4 eV from measured ones on average, and anion vacancies' 0.6 eV; formation energies were 0.5 eV off for Schottky and Frenkel pairs, nearly all in halides, and a like calculation of neutral oxygen vacancies was 0.8 eV off."}}, "run_times": {"this_property": ["Our DFT code, r²SCAN single point (8 atoms, 75 k-points): 4 s on 4 vCPUs (AMD EPYC).", "Our DFT code, HSE06 single point with band energies (8 atoms, 75 k-points, bands at 3 k-points): 31 s on 16 vCPUs (AMD EPYC).", "Our DFT code, r²SCAN single point with band energies (8 atoms, 5×5×5 k-mesh, bands at 4 k-points): 5 s on 4 vCPUs (AMD EPYC).", "Our DFT code, r²SCAN DFPT Γ-point phonons, permittivity and Born charges with their ground state (8 atoms, 5×5×5 k-mesh, further k-points of its own for the field's response): 17 s on 16 vCPUs (AMD EPYC).", "pydefect, finite-size charge corrections, 7 runs: 2 to 3 s each on 4 vCPUs (AMD EPYC), summing to 17 s.", "Its runs, timed or not, include those on the perfect crystal, and any on an element, but not those behind its hull of competing phases."]}}